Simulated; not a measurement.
{"formula": "Cs2SnI6", "space_group": "Fm-3m", "property": "relaxed structure and ground state", "method": {"name": "optB86b-vdW", "program": "VASP 6.6.1", "in_general": "The crystal is relaxed with density functional theory in VASP, a plane-wave PAW code, using optB86b-vdW, a nonlocal van der Waals functional, with spin. DFT starts from a learned potential's guess (PET-MAD or PET-OMat) where that lies near the starting structure, and from the starting structure too where the guess goes far. A few collinear magnetic orders are tried wherever a moment survives, and the relaxation keeps the starting symmetry unless such an order lowers it. All this is at 0 K, for perfectly ordered crystals, without zero-point energy, spin–orbit coupling or a Hubbard U. VASP gives the energies, forces and stresses, and our own optimiser moves the atoms and the cell, with the stress corrected for the finite cutoff."}, "structure": {"cell": {"a": 11.599}, "sites": [["Cs", "8c", 0.25, 0.25, 0.25], ["Sn", "4a", 0, 0, 0], ["I", "24e", 0.2497, 0, 0]], "relaxed_in": "optB86b-vdW", "starting_structure": "a measured one from the Crystallography Open Database", "before_relaxation": {"space_group": "Fm-3m", "cell": {"a": 11.628}, "sites": [["Cs", "8c", 0.25, 0.25, 0.25], ["Sn", "4a", 0, 0, 0], ["I", "24e", 0.2454, 0, 0]]}}, "values": {"volume_Å3_per_atom": 43.35, "density_g_per_cm3": 4.88, "formation_energy_eV_per_atom": -0.959, "band_gap_eV": 0.0, "magnetic_order": "none"}, "measured": ["Measured at an unlisted temperature: a = 11.628 Å (Stoumpos et al., Inorganic Chemistry, 2013; COD 4335642). The relaxed volume is 0.8% smaller. In the measured cell, the relaxed fractional coordinates put every atom within 0.05 Å of its measured place."], "notes_on_the_results": {"notes": ["Relaxed Cs₂SnI₆: space group Fm-3m, 9 atoms in the primitive cell, 43.35 Å³ per atom, 4.88 g/cm³", "Neighbours: Cs has 12 I at 4.10 Å [CsI₁₂ cuboctahedron]. Sn has 6 I at 2.90 Å [SnI₆ octahedron]. I has 1 Sn at 2.90 Å and 4 Cs at 4.10 Å.", "Formation energy: −0.959 eV per atom, from bcc Cs (space group Im-3m), white Sn (space group I4_1/amd; optB86b-vdW puts this form 23 meV per atom lower than grey Sn) and solid I₂ (space group Cmce).", "Magnetism: no moments survive from a start with parallel spins.", "Band gap (optB86b-vdW): none, or under 0.05 eV, as the valence and conduction bands touch or nearly do. The density of states at the Fermi level, averaged over about 0.1 eV, is 0.07 per eV per atom."]}, "run_times": {"this_calculation": ["VASP, optB86b-vdW single point (9 atoms, 16 k-points, spin-polarised, light settings): 97 s on 16 vCPUs (AMD EPYC).", "The learned potential PET-OMat, finite-difference Hessian to precondition DFT's relaxation, 2 runs (9 atoms): 11 to 12 s each on 4 vCPUs (Intel Xeon).", "VASP, optB86b-vdW relaxation, 2 runs (9 atoms): 2.9 min (5×5×5 k-mesh, 3 steps) and 3.2 min (4×4×4 k-mesh, 4 steps) on 16 vCPUs.", "VASP, optB86b-vdW single point with band energies (9 atoms, 5×5×5 k-mesh, bands at 75 k-points): 2.1 min on 16 vCPUs (Intel Xeon).", "Together these used 2.6 vCPU-hours."]}}